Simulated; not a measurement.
{"fragment": "Al(N(CH3)2)(acac)", "formula": "AlC7H13NO2", "abbreviations": {"acac": "acetylacetonate, C5H7O2"}, "face": "Al₃Sc(111)", "about": "Part of a network of reactions for the thermal atomic layer deposition of Al3Sc on itself. The slab was cut from the crystal at rev-vdW-DF2's lattice (a = 4.094 Å), and is 7.3 Å thick, with its lowest 50% of atoms held and Al and Sc outermost. In rev-vdW-DF2 it had the lowest surface energy of 9 endings of 5 low-index faces that aren't polar, each in its smallest cell, at chemical potentials midway between those of the film's equilibria with its two neighbouring solids. In rev-vdW-DF2's tests of this slab with Cl, CO and an adatom, a finer k-mesh than the energies' moved an energy of adsorption by up to 0.03 eV (2.3%), a wider cell (where the site was the same) by 0.04 eV (2.8%), and more held layers by 0.11 eV (7.6%), where the percentages are of those energies' mean size.", "method": "Plane-wave PAW DFT. rev-vdW-DF2 made the structures and vibrations, from starts that learned potentials proposed, and r²SCAN+rVV10, optB88-vdW and RPBE are single points on those structures. optB88-vdW is close kin to rev-vdW-DF2, so their agreement shows little, and RPBE has no dispersion, so it binds large fragments too weakly. A star marks what is adsorbed. Each fragment is alone in its cell on a clean face, where a film that grows is crowded and rough. Energies are electronic, with no zero-point energy unless they say so. The slab is Al84Sc28, with its lowest 56 atoms held, in a cell of 2.03 nm² by 25 Å, with a dipole correction. Its k-mesh is 2×2 shifted for structures and 2×2 shifted for energies, which are extrapolated from a Gaussian smearing of 0.2 eV. Each energy had a search for lower electronic states. rev-vdW-DF2's also tested for a magnet, and the other methods have spin only where it found one. Free molecules and solids were relaxed in rev-vdW-DF2 too, in cells and meshes of their own, and each method has one cutoff for them and the slab. Atoms count as bonded within 1.22 times the sum of their covalent radii plus 0.1 Å, and hollows of different stacking aren't told apart. Wavenumbers are with the slab held still, so by the reduced mass the stretch of a bond to one of its atoms is too low, by up to about half where that atom is much the lighter.", "search": "The learned potential PET-MAD relaxed 112 starts, which were made by docking it at random sites. It then tried 96 changes to the lowest. Another learned potential relaxed 144 more starts. DFT relaxed 4 of the proposed structures.", "known_errors": ["Against 9 binding energies of H, O and small molecules on Ru, Rh and Ir, derived from measurements, the mean absolute error was 0.33 eV (29% of the mean size) in rev-vdW-DF2, 0.49 (43%) in r²SCAN+rVV10, 0.33 (29%) in optB88-vdW and 0.29 (25%) in RPBE. In rev-vdW-DF2, all of them were too strong. RPBE's error is mostly that of NH₃ and two alkanes, which it binds too weakly or not at all. In rev-vdW-DF2, 7 differences between them of over 0.2 eV (0.61 on average) were 25% off, and 100% had the right sign. So rev-vdW-DF2 missed our pass mark (0.2 eV and 25%, with differences under 50% off and 85% right in sign). Trends between faces are barely tested. No measured case had a halogen, a precursor or a large ligand, or was on Mo or a compound.", "In all 26 whole reactions that were checked against tabulated enthalpies (of metal halides, carbonyls and RuO₄), all four methods put the way from the gaseous precursor to the film too far uphill, by a mean 1.6 to 1.9 eV a molecule (47% to 57% of the mean size). Their spread doesn't show this error, and how it's shared among the steps is unknown.", "A random 75 early fragments were searched again, about three times as hard and from another seed. In rev-vdW-DF2 that found a state over 0.1 eV lower (3% of a mean formation energy) in 6 of them, by at most 0.8 eV. The larger ones among them had had about 50 to 65 starts on PET-MAD, where later ones have 112."], "first_starts_that_became_something_else_on_PET-MAD": {"AlO(CH3CCHC(CH3)O)(N(CH3)2)*": 1}, "formation_energy_eV": {"reaction": "Al(solid) + 7 CH4(g) + 2 H2O(g) + NH3(g) → Al(N(CH3)2)(acac)* + 11 H2(g)", "rev-vdW-DF2": 3.6, "r²SCAN+rVV10": 4.39, "optB88-vdW": 3.15, "RPBE": 6.63, "range": "3.48 eV, 78% of their mean size (1.24 eV without RPBE)", "signs": "agree"}, "in_rev-vdW-DF2": {"bonded": "Al to 1 Al and 1 Sc; N to 1 Sc", "bonds_to_the_slab_Å": {"Al1–Al(s)": [2.56], "Al1–Sc(s)": [2.96], "N20–Sc(s)": [2.42]}, "own_bonds_Å": {"C2–C6": 1.5, "Al1–O7": 1.83, "C6–O7": 1.31, "C6–C8": 1.42, "C8–C10": 1.42, "C10–C11": 1.5, "Al1–O15": 1.83, "C10–O15": 1.31, "Al1–N20": 1.88, "C16–N20": 1.48, "N20–C21": 1.48}, "bader_charge_e": "not given, as its basins were doubtful", "work_function_eV": {"clean": 4.43, "with_it": 3.86}, "d_band_centre_of_the_bonded_atoms_when_clean_eV": 1.96, "largest_move_of_a_slab_atom_Å": 0.31, "wavenumbers_cm-1": "48 54 58 74 83 106 144 154 155 164 166 179 182 215 232 253 257 276 335 354 374 394 408 475 496 583 601 623 687 786 903 910 916 981 992 1002 1004 1026 1081 1094 1130 1154 1214 1269 1331 1346 1347 1388 1388 1403 1412 1414 1419 1421 1432 1439 1450 1455 1470 2874 2877 2924 2925 2926 2931 2976 2978 2988 2990 3039 3040 3074", "poses_and_their_eV_above_it_on_the_structures_mesh": [["Al to 1 Al and 1 Sc; N to 1 Sc", 0.0], ["Al to 2 Al and 1 Sc; C to 1 Al and 1 Sc; O to 1 Sc; N to 1 Al", 0.05], ["Al to 2 Al and 1 Sc; C to 1 Sc; H to 1 Sc; C to 1 Al and 1 Sc; O to 1 Al; C to 1 Al; N to 1 Sc", 0.08], ["Al to 3 Al and 1 Sc; C to 1 Al and 1 Sc; O to 1 Al and 1 Sc; C to 1 Sc; N to 1 Al", 0.11]], "structure_Å": "Al1 0.00 0.00 2.19; C2 3.88 -0.05 3.43; H3 4.64 -0.83 3.27; H4 3.85 0.21 4.50; H5 4.17 0.86 2.88; C6 2.52 -0.51 3.02; O7 1.59 0.40 2.99; C8 2.23 -1.89 2.86; H9 3.05 -2.60 2.97; C10 0.91 -2.40 3.02; C11 0.68 -3.82 3.43; H12 0.40 -3.82 4.50; H13 1.57 -4.44 3.29; H14 -0.16 -4.25 2.87; O15 -0.15 -1.63 2.99; C16 -2.56 0.69 3.20; H17 -2.38 0.55 4.28; H18 -2.85 -0.28 2.77; H19 -3.42 1.37 3.08; N20 -1.37 1.24 2.52; C21 -0.97 2.49 3.20; H22 -0.82 2.32 4.28; H23 -1.75 3.26 3.08; H24 -0.04 2.88 2.78; Sc(s) -1.59 1.42 0.12; Al(s) 0.60 -0.46 -0.26"}, "run_times": ["a search for a fragment's poses with the learned potential PET-MAD (136 atoms): 1,064 s on 16 vCPUs (AMD EPYC).", "relaxations with a learned potential, and not DFT (136 atoms): 33 s on one shared H100.", "rev-vdW-DF2 relaxation of a slab, 5 runs (112 to 136 atoms): 53 to 1,339 s each on 16 vCPUs (AMD EPYC, Intel Xeon).", "rev-vdW-DF2 single point on a slab, with a search for lower electronic states, 4 runs (112 to 136 atoms): 30 to 324 s each on 16 vCPUs (AMD EPYC).", "r²SCAN+rVV10 single point on a slab, with a search for lower electronic states, 2 runs (112 to 136 atoms): 126 to 244 s each on 16 vCPUs (AMD EPYC, Intel Xeon).", "optB88-vdW single point on a slab, with a search for lower electronic states, 2 runs (112 to 136 atoms): 43 to 133 s each on 16 vCPUs (AMD EPYC, Intel Xeon).", "RPBE single point on a slab, with a search for lower electronic states, 2 runs (112 to 136 atoms): 31 to 64 s each on 16 vCPUs (AMD EPYC, Intel Xeon).", "rev-vdW-DF2 force constants of an adsorbate by finite differences in the DFT code, 4 runs (136 atoms): 845 to 1,270 s each on 16 vCPUs (AMD EPYC, Intel Xeon)."]}